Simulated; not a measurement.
{"step": "MoOCl4* → MoCl4* + O*", "covered_by": "N(CH3)2*, 4 in the cell, or 3.0 a nm²", "face": "Mo₃Si(110)", "about": "Part of a network of reactions for the thermal atomic layer deposition of Mo3Si on itself. The slab was cut from the crystal at rev-vdW-DF2's lattice (a = 4.891 Å), and is 6.7 Å thick, with its lowest 44% of atoms held and Si outermost. In rev-vdW-DF2 it had the lowest surface energy of 15 endings of 5 low-index faces that aren't polar, each in its smallest cell, at chemical potentials midway between those of the film's equilibria with its two neighbouring solids. In rev-vdW-DF2's tests of this slab with Cl, CO and an adatom, a finer k-mesh than the energies' moved an energy of adsorption by up to 0.008 eV (0.5%), a wider cell (where the site was the same) by 0.005 eV (0.3%), and more held layers by 0.05 eV (3.1%), where the percentages are of those energies' mean size.", "method": "Plane-wave PAW DFT in our DFT code. rev-vdW-DF2 made the structures and vibrations, from starts that learned potentials proposed, and r²SCAN+rVV10, optB88-vdW and RPBE are single points on those structures. optB88-vdW is close kin to rev-vdW-DF2, so their agreement shows little. RPBE has no dispersion, so it binds large fragments too weakly, to the slab and to each other. A star marks what is adsorbed. Energies are electronic, with no zero-point energy unless they say so. PET-MAD ran with D3 dispersion. The slab is Mo48Si24, with its lowest 32 atoms held, in a cell of 1.35 nm² by 25 Å, with a dipole correction. Its k-mesh is 2×2 shifted for structures and 3×3 shifted for energies, which are extrapolated from a Gaussian smearing of 0.2 eV. Each energy had a search for lower electronic states. rev-vdW-DF2's also tested for a magnet, and the other methods have spin only where it found one. In a bond or a structure the slab's atoms are marked (s) and the layer's (l), and z is from the slab's highest atom under the layer alone. Atoms count as bonded within 1.22 times the sum of their covalent radii plus 0.1 Å, and hollows of different stacking aren't told apart. Wavenumbers are with the slab held still, so by the reduced mass the stretch of a bond to one of its atoms is too low, by up to about half where that atom is much the lighter. The layer is held still too, so the stretch of a heavy atom's bond to one of its light atoms can be several times too low. The layer's copies are spectators, and whatever the equation names is added to them. Every structure has that same count, which stay whole on the slab but are arranged anew, and its energy is taken against the layer alone, as its own search arranged it, which needn't be the lowest way. What is added can squeeze the spectators into the rest of a small cell, which can cost more than on a wide face at this coverage. Only a metal atom that is added, bare or in a complex, may bond to spectators, and not if one of its ligands is their like. Any other bond to one counts as another species, and so as another step. Whether such a layer would form, or last at a process's temperature, isn't tested here. Each reactant and product is at its lowest found, in a cell of its own with the whole layer. But MoOCl4* was sought by landing the free molecule, so a lower form may lie behind a barrier. A path may pass through such a form, and the values still count from the given one.", "the_layer_alone_in_rev-vdW-DF2": {"copies_by_their_bonds": {"N to 1 Mo and 1 Si": 4}}, "search": "The learned potential PET-MAD began 18 scans and 40 guesses with the bonds half made, tried tops in 80 further arrangements of the spectators, and refined the lowest. DFT tried 1 of its lowest paths, and a lower one may exist. Moves between sites, of the spectators too, are taken to be faster than the step.", "known_errors": ["Against 15 barriers of small molecules on Ru, Rh, Ir and NiAl, derived from measurements (three are those of functionals that match molecular beams, one of them RPBE), the mean absolute error was 0.41 eV (46% of the mean size) in rev-vdW-DF2, 0.50 (55%) in r²SCAN+rVV10, 0.35 (39%) in optB88-vdW and 0.16 (18%) in RPBE. On average rev-vdW-DF2 put the 7 from the gas 0.56 eV (77%) too low, the 5 splittings on the surface 0.29 eV (31%) too low and the 3 recombinations 0.28 eV (22%) too high. In rev-vdW-DF2, 29 differences between them of over 0.2 eV (0.87 on average) were 58% off, and 86% had the right sign. So rev-vdW-DF2 missed our pass mark (0.2 eV and 25%, with differences under 50% off and 85% right in sign). RPBE met it. Trends between faces are barely tested. No measured case had a halogen, a precursor or a large ligand, or was on Mo or a silicide.", "In all 26 whole reactions that were checked against tabulated enthalpies (of metal halides, carbonyls and RuO₄), all four methods put the way from the gaseous precursor to the film too far uphill, by a mean 1.6 to 1.9 eV a molecule (47% to 57% of the mean size). Their spread doesn't show this error, and how it's shared among the steps is unknown.", "That check is of clean faces. Among spectators only two values were checked, water's binding among O on Ru and CO's barrier to burning among O on Rh (with 0.44 of a layer, against the measured 0.5), and the mean absolute error was 0.18 eV (20% of the mean size) in rev-vdW-DF2, 0.33 (37%) in r²SCAN+rVV10, 0.18 (21%) in optB88-vdW and 0.27 (30%) in RPBE. These are too few for a pass.", "A lower arrangement may exist. A fragment that is no step's reactant has seldom had such a start.", "Of 161 random states and tops on covered faces, a search twice as long from another seed found one lower by over 0.1 eV for 29 (18%), by 1.12 eV at most, and only a higher one for 25. It found one for 1 of the 2 that had none.", "In 14 random cases with no spin in the narrower cells, VASP's r²SCAN+rVV10 gave the saddles' heights over their two ends within 0.008 eV of this program's on average (1.0% of their mean size), and 0.04 eV at worst."], "outcome": "The top is a saddle that was converged on DFT's forces, with a negative curvature along its mode. DFT relaxations from its two sides gave the structures before and after it. Those could stop at 0.05 eV/Å, so either may be a shelf and no true minimum.", "top_above_the_reactants_eV": {"covered": {"rev-vdW-DF2": 0.48, "r²SCAN+rVV10": 0.38, "optB88-vdW": 0.51, "RPBE": 0.68, "range": "0.30 eV, 59% of their mean size (0.13 eV without RPBE)"}, "clean": {"rev-vdW-DF2": 0.47, "r²SCAN+rVV10": 0.45, "optB88-vdW": 0.46, "RPBE": 0.45}}, "top_above_the_free_molecule_eV": {"covered": {"rev-vdW-DF2": -2.63, "r²SCAN+rVV10": -3.07, "optB88-vdW": -2.78, "RPBE": -0.14, "range": "2.93 eV, 136% of their mean size (0.44 eV without RPBE)", "signs": "agree"}, "clean": {"rev-vdW-DF2": -3.01, "r²SCAN+rVV10": -3.22, "optB88-vdW": -3.04, "RPBE": -1.19}}, "rise_of_the_top_from_the_clean_face_eV": {"rev-vdW-DF2": 0.39, "r²SCAN+rVV10": 0.15, "optB88-vdW": 0.26, "RPBE": 1.05, "range": "0.90 eV, 195% of their mean size (0.24 eV without RPBE)", "signs": "agree"}, "entrance": "PET-MAD pressed the molecule through the layer onto the slab and lifted it off in several ways, and DFT relaxed only the highest point of the lowest one or two, with the height of its centre held and springs that keep its bonds from stretching far, which can raise it. A point whose layer then moved by over 0.8 Å is passed over, so the easiest way in may be lower. It lay 5.7 Å from the slab, and at -0.98 eV against the free molecule in rev-vdW-DF2. So no clear barrier over the gas was seen, but the potential may hide one further in.", "rates": {"about": "By transition-state theory, at kT/h over the highest in free energy of the top and the two sides, with no tunnelling, diffusion or count of equivalent paths. Where two fragments meet, a constant is per site, and is to be multiplied by both coverages. The adsorbate's atoms vibrate harmonically on a rigid slab, with imaginary modes and those under 50 cm⁻¹ raised to that, which understates the entropy of what is loosely bound. They leave out the layer's own vibrations and the entropy of its arrangements. The products apart have no energy here, so no rise to them is counted.", "°C": [200, 300, 400], "forward": {"rev-vdW-DF2_zero_point_change_to_the_top_eV": -0.02, "rev-vdW-DF2_prefactor_over_the_top_at_300_°C_per_s": "1.1e+13", "log10_rate_constant_per_s": {"rev-vdW-DF2": [8.1, 9.0, 9.6], "r²SCAN+rVV10": [9.1, 9.8, 10.3], "optB88-vdW": [7.8, 8.7, 9.4], "RPBE": [6.0, 7.2, 8.1], "range": [3.1, 2.6, 2.2], "range_without_RPBE": [1.3, 1.1, 0.9]}}, "from_the_gas": {"about": "Of an ideal gas that is trapped at every collision, and then either leaves or takes this step, on 15 sites a nm². It assumes a free way to where the path begins, which may be a ready hole in the layer, so the real chance may be orders of magnitude lower.", "collisions_per_site_and_s_at_10_Pa": [5100.0, 4600.0, 4300.0], "log10_chance_per_collision_if_the_way_in_is_free": {"rev-vdW-DF2": [0.0, 0.0, 0.0], "r²SCAN+rVV10": [0.0, 0.0, 0.0], "optB88-vdW": [0.0, 0.0, 0.0], "RPBE": [-4.6, -4.7, -4.7], "range": [4.6, 4.7, 4.7], "range_without_RPBE": [0.0, 0.0, 0.0]}}}, "in_rev-vdW-DF2": {"apart": {"MoOCl4*": "Mo to 2 Mo and 1 Si; Cl to 1 Mo (×2); Cl to 1 Si; O to 1 Mo and 1 Si"}, "along_the_path": {"before": {"eV_against_the_top_on_the_structures_mesh": -0.18, "parting_Mo1–O6_Å": 2.31, "bonded": "Mo to 2 Mo and 2 Si; Cl to 1 Mo (×2); O to 1 Mo and 1 Si"}, "top": {"eV_against_the_top_on_the_structures_mesh": 0.0, "parting_Mo1–O6_Å": 3.15, "bonded": "Mo to 2 Mo and 2 Si; Cl to 1 Mo (×2); O to 1 Mo and 1 Si"}, "after": {"eV_against_the_top_on_the_structures_mesh": -0.54, "parting_Mo1–O6_Å": 3.88, "bonded": "Mo to 2 Mo and 2 Si; Cl to 1 Mo (×2); O to 2 Mo and 1 Si"}}, "at_the_top": {"bonds_to_the_slab_Å": {"Mo1–Si(s)": [2.62, 2.98], "Mo1–Mo(s)": [2.69, 2.81], "Cl3–Mo(s)": [2.51], "Cl4–Mo(s)": [2.55], "O6–Si(s)": [1.66], "O6–Mo(s)": [2.03]}, "own_bonds_Å": {"Mo1–Cl2": 2.37, "Mo1–Cl3": 2.41, "Mo1–Cl4": 2.42, "Mo1–Cl5": 2.37}, "bader_charge_e": -2.28, "bader_charges_e": {"Mo1": 1.19, "Cl2": -0.52, "Cl3": -0.53, "Cl4": -0.54, "Cl5": -0.53, "O6": -1.35}, "work_function_eV": {"the_layer_alone": 3.42, "with_it": 4.63}, "moment_of_the_cell_μB": 0.44, "wavenumbers_cm-1": "7 57 74 84 109 130 135 145 158 170 205 219 266 300 313 315 398 664", "to_the_nearest_spectators_Å": ["Cl4–H(l) 2.59", "O6–N(l) 2.74", "Cl4–C(l) 3.21"], "structure_Å": "Mo1 0.00 0.00 1.76; Cl2 1.94 0.18 3.09; Cl3 -0.61 2.33 1.84; Cl4 0.28 -2.40 1.93; Cl5 -1.42 -0.23 3.64; O6 -3.05 0.12 0.99; Mo(s) 0.17 -1.51 -0.46; Mo(s) -0.57 1.53 -0.53; Si(s) -2.21 -0.85 -0.06; Si(s) 1.78 0.59 -0.08; Mo(s) -3.92 1.17 -0.51; H(l) -2.12 -2.69 2.84; N(l) -5.35 1.56 1.41; C(l) 3.42 -3.00 2.26"}}, "doubts": ["Some of these results are doubtful; see the notes after them."], "notes_on_the_results": {"doubts": ["On a rigid slab the saddle has no imaginary mode, so its lowest one is left out of the rates."]}, "run_times": ["a search for a fragment's layers with the learned potential PET-MAD (162 atoms): 3,865 s on 16 vCPUs (AMD EPYC).", "anneals by molecular dynamics, and relaxations with a learned potential, and not DFT (108 atoms): 82 s on one shared H100.", "relaxations with a learned potential, and not DFT (108 atoms): 1 s on one shared H100.", "rev-vdW-DF2 relaxation of a slab in our DFT code, 5 runs (108 atoms): 122 to 576 s each on 16 vCPUs (AMD EPYC, Intel Xeon).", "rev-vdW-DF2 single point on a slab in our DFT code, with a search for lower electronic states, 2 runs (108 atoms): 32 to 316 s each on 16 vCPUs (AMD EPYC).", "a search for a fragment's poses with the learned potential PET-MAD (78 atoms): 909 s on 16 vCPUs (AMD EPYC).", "a search for a step's saddles with the learned potential PET-MAD, 2 runs (78 to 114 atoms): 770 to 2,945 s each on 16 vCPUs (AMD EPYC, Intel Xeon).", "a search for a fragment's poses among spectators with the learned potential PET-MAD (114 atoms): 1,231 s on 16 vCPUs (AMD EPYC).", "rev-vdW-DF2 search for a saddle and its ends in our DFT code, with the learned potential PET-MAD choosing the steps (114 atoms): 1,179 s on 16 vCPUs (AMD EPYC).", "r²SCAN+rVV10 single point on a slab in our DFT code, with a search for lower electronic states (108 atoms): 222 s on 16 vCPUs (AMD EPYC).", "optB88-vdW single point on a slab in our DFT code, with a search for lower electronic states (108 atoms): 64 s on 16 vCPUs (AMD EPYC).", "RPBE single point on a slab in our DFT code, with a search for lower electronic states (108 atoms): 54 s on 16 vCPUs (AMD EPYC).", "rev-vdW-DF2 single point on a slab in our DFT code, with a search for lower electronic states (114 atoms): 239 s on 32 vCPUs (AMD EPYC).", "r²SCAN+rVV10 single point on a slab in our DFT code, with a search for lower electronic states (114 atoms): 360 s on 32 vCPUs (AMD EPYC).", "optB88-vdW single point on a slab in our DFT code, with a search for lower electronic states (114 atoms): 214 s on 32 vCPUs (AMD EPYC).", "RPBE single point on a slab in our DFT code, with a search for lower electronic states (114 atoms): 132 s on 32 vCPUs (AMD EPYC).", "rev-vdW-DF2 force constants of an adsorbate by finite differences in our DFT code (114 atoms): 4,067 s on 16 vCPUs (Intel Xeon)."]}